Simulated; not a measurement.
{"material": "amorphous Ga₁₉Se₈₁", "nominal_atomic_percent": {"Ga": 19.0, "Se": 81.0}, "how_its_cells_were_made": "A learned potential (a NEP) cooled 6 melts of about 100 atoms (starting temperature 1200 K) at 0.7 K/ps, under 0.3 GPa, and another, PET-MAD, annealed them. VASP, in r²SCAN+rVV10 without spin, then relaxed each glass's atoms and volume at 0 K. The melts were cooled under a load, which was chosen to bring six trial glasses near their measured densities. So fast a quench leaves more disorder than a real glass has, and the composition may really crystallise or unmix.", "cell": "Number 1 of 6. One cell's values scatter about the glass's.", "atoms_in_the_cell": {"Ga": 20, "Se": 84}, "structure": {"method": "A learned potential's quench, last relaxed in r²SCAN+rVV10 by our DFT code.", "cubic_cell_side_angstrom": 14.468, "positions_angstrom": {"Ga": [[9.61, 13.71, 8.96], [8.58, 0.95, 5.95], [11.41, 13.3, 5.73], [3.95, 14.17, 1.99], [3.21, 4.97, 13.48], [2.24, 7.93, 1.03], [3.31, 11.58, 9.29], [5.64, 13.71, 8.0], [14.24, 11.39, 7.94], [4.86, 8.32, 3.39], [13.22, 7.15, 1.61], [14.09, 6.62, 13.21], [0.95, 13.9, 1.4], [0.5, 4.41, 1.78], [12.05, 1.78, 7.8], [3.16, 11.27, 2.93], [0.46, 0.0, 9.49], [6.52, 12.73, 4.33], [4.1, 3.77, 2.06], [4.63, 1.57, 5.09]], "Se": [[2.75, 13.85, 10.22], [11.34, 12.71, 3.41], [12.42, 5.41, 6.31], [2.11, 13.42, 3.52], [8.11, 14.45, 3.88], [6.39, 13.57, 13.46], [7.51, 14.4, 11.65], [6.27, 2.95, 13.7], [10.1, 1.8, 1.17], [1.35, 5.15, 7.41], [4.6, 8.19, 1.05], [11.32, 8.92, 11.21], [4.33, 10.84, 12.78], [7.93, 9.76, 12.82], [12.55, 4.08, 8.23], [5.2, 1.65, 2.69], [13.59, 9.23, 10.68], [6.78, 3.86, 9.98], [13.17, 4.94, 0.28], [2.06, 10.46, 0.8], [6.07, 7.34, 8.74], [1.99, 10.78, 7.53], [13.86, 13.18, 6.12], [14.42, 11.69, 0.78], [2.07, 7.08, 13.22], [5.65, 11.56, 8.9], [3.34, 9.63, 4.59], [9.33, 3.39, 14.11], [3.74, 7.73, 8.86], [10.12, 12.12, 7.31], [3.62, 5.0, 4.03], [2.53, 3.1, 7.58], [5.57, 6.25, 4.37], [5.38, 12.16, 2.2], [0.11, 2.13, 10.48], [11.65, 10.4, 3.42], [10.48, 5.51, 1.93], [7.3, 8.99, 3.9], [14.35, 7.26, 9.66], [0.94, 6.72, 2.69], [2.68, 10.28, 11.25], [4.19, 0.87, 9.06], [11.0, 1.28, 5.68], [2.84, 14.1, 14.4], [5.91, 9.3, 11.84], [10.27, 4.37, 10.99], [10.0, 14.25, 14.37], [11.21, 0.8, 9.78], [8.87, 9.33, 1.98], [2.82, 6.88, 6.88], [4.37, 2.06, 12.58], [9.65, 6.95, 8.65], [14.27, 2.64, 3.25], [2.24, 3.33, 0.53], [10.25, 2.33, 12.13], [7.71, 10.83, 5.25], [14.24, 12.19, 12.73], [13.55, 12.58, 9.91], [7.7, 0.6, 8.15], [5.65, 3.22, 6.52], [13.61, 5.6, 11.13], [4.76, 13.65, 5.73], [0.09, 1.51, 12.75], [13.68, 1.12, 1.53], [8.2, 13.02, 0.55], [8.85, 12.58, 10.96], [13.16, 8.56, 14.2], [14.04, 8.64, 5.56], [8.4, 8.15, 0.08], [13.05, 14.19, 13.01], [12.66, 9.77, 7.05], [6.6, 6.1, 10.64], [10.27, 6.52, 6.46], [14.0, 10.07, 3.66], [3.58, 3.9, 11.38], [14.33, 0.77, 7.22], [11.65, 6.98, 3.39], [7.91, 3.4, 5.84], [8.28, 5.68, 2.75], [10.04, 9.22, 9.3], [2.33, 2.11, 5.43], [8.0, 3.48, 3.44], [5.43, 4.97, 0.29], [8.96, 3.83, 9.12]]}}, "density": {"method": "The volume that VASP's r²SCAN+rVV10 gave after the learned potential's quench.", "known_error": "It was about 4% under the measured density in 32 chalcogenide glasses and films.", "g_per_cm3": 4.4}, "thermal_conductivity": {"method": "Calculated by the harmonic theory of Allen and Feldman, in r²SCAN+rVV10 without spin, by our plane-wave PAW DFT code. That relaxed the cell's atoms again at its volume, to 0.003 eV/Å, and found its force constants by perturbation theory, at 420 eV and Γ. They were interpolated to 4×4×4 wavevectors. The long-ranged forces of the Born charges are left out in this cell, where the filled and empty levels at that k-point, which may be a defect's, lie within 0.5 eV, and the levels there are smeared by 0.05 eV. A mode's diffusivity sums its couplings to the others by the heat flux, and we gave that sum's delta function a Gaussian's standard deviation of 0.36 meV, which is four spacings of the lower half of the modes. The modes have Bose–Einstein statistics, and the structure is frozen at every temperature. Anharmonicity, the long free paths of sound waves, any electrons' heat and a film's interfaces are left out.", "known_error": "It usually reads low, and it failed its check on changes. For about 35 chalcogenide glasses and films at room temperature, it gave a median of about 0.75 of the measured value, and 0.6 to 1.15 for eight in ten. Most bulk selenides read about 0.7, as did Ge₂Sb₂Te₅, the best-measured film, while one laboratory's films and two Te-rich glasses mostly read high. It followed the changes among bulk Ge–Ga–Se glasses, but among like tellurides it did worse than assuming none. Other temperatures are unchecked, and many such glasses soften or crystallise below 600 K.", "at_300_k_w_per_m_k": 0.14, "along_x_y_and_z_at_300_k_w_per_m_k": [0.142, 0.148, 0.129], "by_temperature_w_per_m_k": {"100 K": 0.127, "150 K": 0.134, "200 K": 0.137, "250 K": 0.139, "300 K": 0.14, "400 K": 0.141, "500 K": 0.141, "600 K": 0.141}}, "run_times": ["r²SCAN+rVV10 relaxation, perturbation theory and Allen–Feldman sums in our DFT code (104 atoms): 3,637 s on 16 vCPUs (AMD EPYC)."]}